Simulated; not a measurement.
{"formula": "KCr(PO4)F", "space_group": "Pna2_1", "property": "magnetic ground state among collinear orders", "method": {"name": "r²SCAN+U (U = 1 eV on Cr)", "program": "dft", "known_error": "On oxides and halides with a U in our tests, it told rightly whether a magnet has a net moment or is an antiferromagnet in 158 of 184, missed measured ordered moments by 0.3 μB on average, and gave an order to 10 of 11 that really have none. Its competing phases and elements may have used any of our builds. Put on one zero, their energies agreed within 0.13 meV per atom in nine of ten, but about one magnetic run in fifty ended in another state."}, "notes": ["The moments are spins alone, and a site's is that within a sphere whose radius is about 0.4 of its atom's shortest bond.", "A label such as Cr1 counts that element's sites, in the structure's order.", "In our tests on oxides, the gap in r²SCAN with a U missed measured ones by 0.5 eV on average, and was about as often too wide as too narrow."], "caution": "Some of these results are doubtful; see the notes after them.", "structure": {"cell": {"a": 12.74, "b": 6.339, "c": 10.546}, "sites": [["K", "4a", 0.1045, 0.1989, 0], ["K", "4a", 0.1197, 0.7755, 0.2548], ["Cr", "4a", 0.1149, 0.499, 0.5528], ["Cr", "4a", 0.2473, 0.752, 0.8043], ["P", "4a", 0.0003, 0.3286, 0.3028], ["P", "4a", 0.1826, 0.0023, 0.5526], ["O", "4a", 0.0104, 0.5331, 0.6829], ["O", "4a", 0.0144, 0.4838, 0.4143], ["O", "4a", 0.0955, 0.8135, 0.8229], ["O", "4a", 0.0989, 0.1909, 0.2862], ["O", "4a", 0.1121, 0.1927, 0.5792], ["O", "4a", 0.1126, 0.8095, 0.5238], ["O", "4a", 0.2437, 0.5396, 0.9382], ["O", "4a", 0.2438, 0.456, 0.1655], ["F", "4a", 0.2278, 0.5296, 0.6783], ["F", "4a", 0.2276, 0.4779, 0.4252]], "relaxed_in": "r²SCAN+U (U = 1 eV on Cr)", "starting_structure": "a measured one from the Crystallography Open Database"}, "values": {"magnetic_order": "ferromagnetic", "kind_of_order_is_decided_in_this_method": false, "net_moment_μB_per_formula_unit": 3.0, "magnetisation_T": 0.33, "site_moments_μB": {"Cr1": 2.4, "Cr2": 2.43}, "list_of_orders": [{"order": "parallel spins", "energy_meV_per_magnetic_atom": 0}, {"order": "spins opposed in none of the Cr1–Cr2 pairs at 3.53 Å, all at 5.54 Å and all of the Cr1–Cr1 pairs at 6.03 Å", "energy_meV_per_magnetic_atom": 0.1}, {"order": "spins opposed in none of the Cr1–Cr2 pairs at 3.53 Å, half at 5.54 Å and half of the Cr1–Cr1 pairs at 6.03 Å", "energy_meV_per_magnetic_atom": 0.7}, {"order": "spins opposed in all of the Cr1–Cr2 pairs at 3.53 Å, all at 5.54 Å and none of the Cr1–Cr1 pairs at 6.03 Å", "energy_meV_per_magnetic_atom": 3.2}]}, "ground_state": {"method": "r²SCAN+U", "program": "dft", "energy_above_hull_meV_per_atom": 0}, "notes_on_the_results": {"notes": ["By their coarse meshes of k-points, the list's energies can be several meV off.", "The magnetic order is undecided, since the lowest states are too close to rank with confidence. One of them has opposed spins and no net moment, and the values are for another.", "This is the lowest state found from 48 collinear starts. The list's distances and energies, per Cr, are from rougher runs with fewer k-points, on the structure relaxed from parallel spins. With the full k-points, and relaxed only where that promised a gain, the best other state lies 0.1 meV per Cr higher. The gap depends on the order: in r²SCAN+U and on the same k-points, another state, with opposed spins and no net moment, has a gap that is 0.10 eV wider. In the rougher runs, an opposed order at +1.7 meV per Cr has a gap in r²SCAN+U that is 0.30 eV wider than parallel spins'. The list leaves out further states, from +0.8 up."]}}